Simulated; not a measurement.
{"formula": "GeSiO4", "space_group": "P3_121", "property": "a calculation that gave no result", "of": {"calculation": "a search for hops in a learned potential", "settings": {"ion": "O", "by": "vacancy"}}, "method": {"name": "a search for hops in a learned potential, for the crystal as relaxed in r²SCAN", "program": "UPET 0.3.1, and the DFT code"}, "notes": ["The remaining notes are on the crystal's structure and ground state.", "The gap in r²SCAN is typically 20 to 30% too narrow, by our tests."], "structure": {"cell": {"a": 4.95, "c": 11.063}, "sites": [["Ge", "3a", 0.4577, 0, "1/3"], ["Si", "3b", 0.4588, 0, "5/6"], ["O", "6c", 0.1063, 0.7015, 0.2791], ["O", "6c", 0.1254, 0.7195, 0.7867]], "relaxed_in": "r²SCAN", "starting_structure": "an ordered model of a disordered alloy, made by putting other elements into a structure from the Materials Project or the Crystallography Open Database and relaxing it with the learned potential PET-OMat"}, "ground_state": {"method": "r²SCAN", "program": "dft", "energy_above_hull_meV_per_atom": 41, "magnetic_order": "none"}, "notes_on_the_results": {"notes": ["No barrier is given for O by vacancies, since the search in the learned potential failed to reach the saddle of a hop that may decide the barrier, and a second search, in PET-OMat, gave no sound path either. So DFT had no sound path to calculate. The search ran in the learned potential PET-MAD, in a supercell of 54 atoms that repeats every 8.6 Å, with the crystal's lattice held. The vacancy and its saddles were then relaxed again in a cell of 324 atoms (14.8 Å), whose energies are given. The potential has no notion of charge. The vacancy is lowest at O1. It is 0.05 eV higher at O2. Energies are counted from the vacancy's lowest form. The vacancy's lowest hops are one from O1 to O2, of 2.69 Å along ⟨−1 2 1⟩, with its saddle at 1.71 eV (3.63 in the smaller cell); one from O1 to O2, of 2.62 Å, at 3.10 eV; one from O1 to O1, of 2.65 Å along ⟨−1 1 2⟩, at 3.27 eV; one from O2 to O2, of 2.62 Å, at 3.66 eV; one from O1 to O2, of 3.61 Å, at 5.00 eV. Of 16 candidate hops, 7 were followed to a saddle. As the potential relaxes them, without DFT, the hops that it followed to a saddle cross the crystal in all three directions at 5.00 eV, which is at best an upper limit. That figure doesn't count as a value. Halfway along, and roughly relaxed by the potential in the smaller cell, one hop whose saddle wasn't reached lies at 2.75 eV. The search broke down there, so that is no result. Its band had its highest image at 4.83 eV when given up, which is no result either. The search was then repeated with PET-OMat as the potential. As the potential relaxes them, without DFT, the hops that it followed to a saddle cross the crystal along c at 2.94 eV, which is at best an upper limit. That figure doesn't count as a value. Halfway along, and roughly relaxed by the potential in the smaller cell, one hop whose saddle wasn't reached lies at 2.49 eV. The search broke down there, so that is no result. Its band had its highest image at 10.84 eV when given up, which is no result either. Every barrier, place, length and energy here, but the perfect crystal's, comes from structures that the learned potential relaxed and DFT didn't. Fixed settings of the search for hops, unless a run says otherwise: BFGS relaxes the defect's forms to 0.015 eV/Å or for 150 steps, whichever comes first. A band starts with 5 to 9 images between its ends, and has springs of 1 eV/Å² and the improved tangent. FIRE moves it to 0.3 eV/Å or for 25 steps, and then, with its top image climbing and looser limits for the others, to 0.04 eV/Å or for 80 steps. A band that passes a resting place is split there. A top image that hasn't settled is then moved on its own, by BFGS. A hop is given up if its ends relax to other places, if over 0.12 eV/Å is left on its top image, or if an atom jumps over 2.2 Å between images. In a larger cell BFGS relaxes each form and saddle to 0.01 eV/Å or for 110 steps, with a saddle kept from moving along its band. Any band still running 120 minutes into the search is stopped, and so is any relaxation at 180 minutes. Within one search, any second potential only recalculates the energies, with no atom moved, and its figures aren't given here."]}, "run_times": {"this_calculation": ["The learned potential PET-MAD, relaxations and nudged elastic bands for a vacancy's hops (53 atoms, at least 7 paths, minima and saddles relaxed again with 323 atoms): 29 min on 16 vCPUs (AMD EPYC).", "The learned potential PET-OMat, relaxations and nudged elastic bands for a vacancy's hops (53 atoms, at least 8 paths, minima and saddles relaxed again with 323 atoms): 26 min on 16 vCPUs (AMD EPYC).", "Together these used 15 vCPU-hours."]}}